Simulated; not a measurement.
{"formula": "Ti5C4O", "space_group": "C2/m", "property": "electric field gradients and quadrupole couplings", "method": {"name": "r²SCAN", "program": "dft", "known_error": "In our tests on 74 crystals, 83 quadrupole couplings of various elements lay typically 10% from the measured ones, and within 25% four times in five, though small ones can be far off."}, "notes": ["The gradients are for atoms at rest. Vzz is the tensor's principal value of largest size. A coupling is the size of eQVzz/h, for the isotope's tabulated quadrupole moment Q (Stone, IAEA, INDC(NDS)-0833, 2021). A site's number counts its element's sites in the structure's order."], "caution": "Some of these results are doubtful; see the notes after them.", "values": {"sites": {"Ti1": {"Vzz_1e21_V_per_m2": 0.6, "asymmetry": 0.48, "Vzz_axis": "towards a neighbouring C", "isotope": "49Ti", "quadrupole_coupling_size_MHz": 3.58, "highest_NQR_line_MHz": 0.748}, "Ti2": {"Vzz_1e21_V_per_m2": 4.49, "asymmetry": 0.04, "Vzz_axis": "along its bonds to C and O", "isotope": "49Ti", "quadrupole_coupling_size_MHz": 26.8, "highest_NQR_line_MHz": 5.75}, "Ti3": {"Vzz_1e21_V_per_m2": -4.36, "asymmetry": 0.37, "Vzz_axis": "towards a neighbouring C", "isotope": "49Ti", "quadrupole_coupling_size_MHz": 26.1, "highest_NQR_line_MHz": 5.5}, "C1": {"Vzz_1e21_V_per_m2": 0.34, "asymmetry": 0.55}, "C2": {"Vzz_1e21_V_per_m2": 0.34, "asymmetry": 0.83}, "O": {"Vzz_1e21_V_per_m2": 0.49, "asymmetry": 0.66, "isotope": "17O", "quadrupole_coupling_size_MHz": 0.301, "highest_NQR_line_MHz": 0.084}}}, "structure": {"cell": {"a": 10.122, "b": 3.048, "c": 7.486, "beta": 119.38}, "sites": [["Ti", "2a", 0, 0, 0], ["Ti", "4i", 0.2026, 0, 0.8066], ["Ti", "4i", 0.3961, 0, 0.6082], ["C", "4i", 0.201, 0, 0.3036], ["C", "4i", 0.3999, 0, 0.1024], ["O", "2c", 0, 0, 0.5]], "relaxed_in": "r²SCAN", "starting_structure": "a guess, made by putting other elements into another crystal's structure, and relaxing or resizing it with learned potentials"}, "ground_state": {"method": "r²SCAN", "program": "dft", "energy_above_hull_meV_per_atom": 7, "magnetic_order": "none"}, "notes_on_the_results": {"notes": ["At C1, C2 and O, a coarser mesh of k-points may change the gradient by up to a quarter, or by 0.04 × 10²¹ V/m² where it is small.", "Where the asymmetry is near 1, Vzz's sign and axis say little."]}, "run_times": {"this_property": ["r²SCAN single point with electric field gradients, 2 runs (10 atoms): 13 s (2,100 k-points) and 31 s (3,888 k-points) on 16 vCPUs."]}}